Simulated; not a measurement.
{"formula": "Sr4GaAs4", "space_group": "P4_2/nmc", "property": "band gap", "method": {"name": "HSE06, without phonons or spin–orbit coupling", "program": "dft", "known_error": "In our tests HSE06 closed several narrow gaps, of up to 0.3 eV, and an optical one of 0.75 eV. A zero can also be false where the real crystal has a lower symmetry."}, "structure": {"origin_choice": 2, "cell": {"a": 8.95, "c": 6.505}, "sites": [["Sr", "8g", 0.25, 0.0166, 0.5572], ["Ga", "2a", 0.75, 0.25, 0.75], ["As", "8g", 0.25, 0.5165, 0.0423]], "relaxed_in": "r²SCAN+rVV10", "starting_structure": "a calculated one from the Alexandria database"}, "values": {"band_gap_eV": 0.0}, "ground_state": {"method": "r²SCAN+rVV10", "program": "dft", "energy_above_hull_meV_per_atom": 56, "band_gap_eV": 0.0, "magnetic_order": "none"}, "run_times": {"this_property": ["HSE06 single point with band energies (18 atoms, 36 k-points, bands at 7 k-points): 2.0 min on 16 vCPUs (Intel Xeon)."]}}